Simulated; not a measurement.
{"formula": "Fe2RhIr6", "space_group": "P-1", "property": "altermagnetism and spin splitting", "method": {"name": "r²SCAN", "program": "dft", "known_error": "Its classing of a given order agreed with a second analysis for all 137 antiferromagnets in our tests, so it is as sure as the calculated order and structure."}, "notes": ["The values leave out spin–orbit coupling.", "The remaining notes are on the crystal's structure and ground state.", "r²SCAN puts the magnetic metals Cr, Fe and Co too low in energy beside many of their compounds, so one that has been made can seem unstable, most of all where that element is among its competing phases.", "r²SCAN can give a metal moments that are too large, or that the real one lacks, and can choose the wrong order."], "values": {"is_altermagnet": false, "largest_spin_moment_within_a_sphere_μB": 3.1}, "structure": {"cell": {"a": 4.665, "b": 4.682, "c": 6.732, "alpha": 83.37, "beta": 76.52, "gamma": 59.94}, "sites": [["Fe", "2i", 0.4475, 0.6636, 0.6641], ["Rh", "1a", 0, 0, 0], ["Ir", "2i", 0.1128, 0.337, 0.6644], ["Ir", "2i", 0.2222, 0.9999, 0.3363], ["Ir", "2i", 0.3353, 0.3342, 0.9947]], "relaxed_in": "r²SCAN", "starting_structure": "a calculated one from the Alexandria database"}, "ground_state": {"method": "r²SCAN", "program": "dft", "energy_above_hull_meV_per_atom": 63, "magnetic_order": "antiferromagnetic"}, "notes_on_the_results": {"notes": ["In the calculated order, spins are parallel out to 4.62 Å, and opposed in 1/8 of the Fe–Fe pairs at 4.67 Å and in all at 5.40 Å. The real crystal's pattern can be another.", "It isn't an altermagnet, since a translation takes one spin's atoms to the other's, which makes the two spins' bands the same at every k-point. None of the orders that were searched is one."]}}